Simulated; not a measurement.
{"material": "amorphous Al₅₁Y₂₆Hf₁₈Ti₅ oxide", "family": "amorphous high-κ oxides", "design": {"base": "Al", "second": "Y", "second_percent": 26, "third": "Hf", "third_percent": 18, "fourth": "Ti", "fourth_percent": 5, "nitrogen": 0}, "nominal_atomic_percent": {"Al": 19.5, "Hf": 6.88, "O": 61.76, "Ti": 1.91, "Y": 9.94}, "method": "One cell of this glass, which learned potentials quenched from the melt and DFT then relaxed. One cell's values scatter about the glass's. Springs kept the hot anions from pairing. So fast a quench leaves more disorder than a real glass has, and the composition may really crystallise or unmix. VASP then calculated the cells in r²SCAN+rVV10 at one k-point, without spin. A cell counts as relaxed if no force is over 0.15 eV/Å. A learned potential proposes how the ions follow a strain or a field, and directions in which it slides are pinned. That can leave one cell's modulus a fifth too high. The moduli are Voigt's averages, an upper bound. Neighbours are counted within 1.32 times the cation's usual distance to its three nearest anions, and their means are over the cations. The mean bond length averages each kind of bond's median. The formation energy is from the elements' crystals and molecules, whose runs had their own cutoff and k-meshes, with no correction. The electrons' responses are plain r²SCAN's. The spectrum is of independent electrons on a finer mesh, with the empty bands raised by HSE06's shift. Tauc's line is fitted where α is 30,000 to 200,000 per cm, and no gap is given where it ends well below the cells' lowest transitions. The index is at 633 nm, from ε∞ in a finite field, with that spectrum's dispersion.", "check_against_measurements": {"summary": "Against measurements on dense films and bulk glasses of oxides and oxynitrides, this method's mean error, and its root-mean-square error in a change, were: density 1% low and 5% (45 cases); Young's modulus 18% low and 21% (29 cases); index 1% high and 3% (34 cases); dielectric constant κ 3% low and 37% (76 cases); Tauc gap 13% low and 23% (31 cases, and 1 with no value). Over amorphous materials of all sorts, they were 1% high and 2% for 50 bond lengths, and 1% high and 13% for 53 coordination numbers. No formation energy or thermal conductivity was compared.", "properties": {"density": {"bar": "met", "least_change_taken_as_resolved": "12%"}, "Young's modulus": {"bar": "missed, with an error in a change of 21% (23% among films), against a bar of 11% and 64% for predicting no change", "least_change_taken_as_resolved": "26%"}, "refractive index": {"bar": "missed, with an error in a change of 4.1% among films, against a bar of 3.5% and 19% for predicting no change", "least_change_taken_as_resolved": "7%"}, "dielectric constant κ": {"bar": "missed, with an error in a change of 37% (45% among films), against a bar of 15% and 90% for predicting no change", "least_change_taken_as_resolved": "57%"}, "Tauc gap": {"bar": "missed, with an error in a change of 23%, against a bar of 9% and 39% for predicting no change", "least_change_taken_as_resolved": "26%"}, "mean bond length": {"bar": "missed, with an error in a change of 2.7% among films, against a bar of 2% and 22% for predicting no change", "least_change_taken_as_resolved": "4%"}, "mean coordination number": {"bar": "missed, with an error in a change of 13% (15% among films), against a bar of 10% and 69% for predicting no change", "least_change_taken_as_resolved": "17%"}}}, "atoms_in_the_cell": {"Al": 20, "Hf": 7, "O": 63, "Ti": 2, "Y": 10}, "density_g_per_cm3": 5.335, "youngs_modulus_gpa": 164.018, "mean_coordination": 5.667, "mean_bond_length_angstrom": 2.043, "formation_energy_ev_per_atom": -3.528, "static_dielectric_constant": 15.278, "refractive_index": 1.913, "tauc_gap_ev": 4.342, "bulk_modulus_gpa": 126.565, "shear_modulus_gpa": 63.869, "electronic_dielectric_constant": 3.571, "hse06_gap_between_levels_at_gamma_ev": 4.199, "failures": [], "structure_from_the_learned_potential": {"cubic_cell_side_angstrom": 10.564, "positions_angstrom": {"Al": [[4.775, 5.423, 4.936], [0.859, 8.836, 9.091], [5.81, 7.751, 6.1], [10.07, 5.765, 5.794], [9.87, 3.971, 0.211], [1.242, 5.514, 8.693], [3.965, 1.614, 9.758], [7.049, 6.14, 7.777], [7.267, 3.585, 4.6], [9.083, 9.246, 1.496], [4.976, 7.08, 1.882], [8.571, 8.961, 7.079], [2.204, 6.848, 0.365], [7.453, 9.409, 4.235], [7.043, 7.442, 10.311], [9.573, 6.564, 10.028], [6.693, 3.054, 9.877], [10.267, 3.552, 3.728], [1.895, 3.852, 6.082], [1.214, 2.487, 8.632]], "Hf": [[2.199, 5.804, 3.523], [5.119, 3.333, 2.052], [1.886, 10.172, 1.045], [6.325, 1.213, 7.261], [1.893, 3.443, 1.282], [5.848, 10.39, 1.165], [3.879, 8.743, 4.056]], "O": [[8.813, 7.947, 0.42], [6.764, 2.431, 3.333], [4.744, 8.827, 2.18], [5.865, 4.541, 3.94], [2.397, 8.579, 10.362], [5.916, 4.285, 0.473], [9.882, 9.023, 8.215], [4.125, 8.203, 6.285], [6.27, 9.067, 10.313], [6.743, 10.508, 2.97], [8.4, 3.062, 0.073], [4.011, 6.711, 0.475], [6.095, 8.277, 4.482], [1.615, 6.881, 2.02], [7.555, 1.979, 8.684], [5.714, 6.0, 6.294], [9.545, 5.573, 0.926], [2.075, 8.903, 7.74], [6.173, 1.795, 0.792], [6.806, 4.471, 8.482], [0.145, 4.089, 5.583], [3.634, 2.906, 0.383], [2.049, 5.12, 10.37], [9.005, 9.285, 5.364], [2.996, 6.413, 8.247], [8.52, 5.627, 6.593], [7.98, 2.674, 5.961], [3.996, 0.1, 0.173], [4.239, 6.627, 3.559], [10.282, 3.35, 1.868], [8.068, 0.028, 7.463], [5.377, 2.268, 5.742], [10.322, 1.881, 7.814], [5.158, 2.527, 8.861], [6.631, 6.796, 1.424], [0.666, 7.108, 9.637], [2.186, 7.613, 4.778], [0.778, 6.383, 6.929], [8.306, 0.087, 0.802], [2.386, 9.662, 3.016], [8.633, 4.355, 3.747], [6.747, 0.141, 5.399], [0.583, 10.332, 10.038], [1.03, 10.439, 5.341], [9.923, 1.797, 3.877], [1.805, 1.478, 1.725], [8.561, 8.538, 3.039], [4.288, 1.696, 2.969], [4.024, 0.015, 4.879], [10.113, 4.907, 9.134], [7.165, 7.958, 7.123], [1.795, 3.988, 7.854], [3.464, 4.549, 2.319], [8.123, 6.679, 9.114], [5.695, 6.851, 9.03], [3.074, 5.086, 5.431], [0.132, 9.63, 1.99], [2.557, 1.389, 8.698], [2.32, 2.21, 5.825], [10.385, 6.474, 4.193], [4.877, 10.498, 7.897], [1.46, 3.866, 3.44], [0.672, 2.865, 10.233]], "Ti": [[2.435, 7.338, 6.784], [5.567, 1.164, 4.33]], "Y": [[8.489, 6.306, 2.6], [2.183, 1.235, 3.872], [4.357, 8.642, 9.199], [9.628, 0.954, 5.844], [0.335, 8.736, 4.013], [8.435, 1.916, 2.01], [9.166, 0.511, 9.297], [4.503, 4.995, 9.514], [8.736, 3.712, 7.749], [2.88, 0.288, 6.815]]}}, "structure_relaxed_by_dft": {"cubic_cell_side_angstrom": 10.559, "positions_angstrom": {"Al": [[4.767, 5.418, 4.925], [0.861, 8.836, 9.09], [5.803, 7.758, 6.1], [10.072, 5.753, 5.795], [9.861, 3.97, 0.214], [1.244, 5.518, 8.685], [3.965, 1.618, 9.758], [7.049, 6.137, 7.765], [7.254, 3.581, 4.595], [9.074, 9.235, 1.495], [4.966, 7.074, 1.878], [8.565, 8.961, 7.074], [2.199, 6.846, 0.373], [7.445, 9.405, 4.235], [7.037, 7.435, 10.297], [9.568, 6.557, 10.022], [6.692, 3.047, 9.877], [10.264, 3.547, 3.732], [1.904, 3.847, 6.087], [1.217, 2.482, 8.632]], "Hf": [[2.182, 5.802, 3.53], [5.11, 3.331, 2.041], [1.887, 10.167, 1.047], [6.328, 1.228, 7.254], [1.883, 3.45, 1.284], [5.847, 10.386, 1.169], [3.875, 8.737, 4.054]], "O": [[8.806, 7.948, 0.405], [6.755, 2.437, 3.321], [4.75, 8.825, 2.181], [5.863, 4.547, 3.925], [2.391, 8.575, 10.36], [5.917, 4.285, 0.469], [9.894, 9.028, 8.184], [4.119, 8.203, 6.291], [6.263, 9.059, 10.309], [6.758, 10.517, 2.974], [8.387, 3.061, 0.094], [4.006, 6.716, 0.465], [6.079, 8.281, 4.479], [1.617, 6.89, 2.03], [7.568, 1.986, 8.679], [5.703, 6.003, 6.285], [9.538, 5.572, 0.931], [2.083, 8.903, 7.751], [6.161, 1.793, 0.777], [6.796, 4.467, 8.47], [0.151, 4.076, 5.587], [3.633, 2.912, 0.379], [2.037, 5.121, 10.37], [8.99, 9.295, 5.358], [2.989, 6.41, 8.243], [8.514, 5.621, 6.58], [7.957, 2.659, 5.96], [3.995, 0.098, 0.168], [4.232, 6.624, 3.556], [10.285, 3.349, 1.871], [8.05, 0.026, 7.469], [5.37, 2.286, 5.721], [10.324, 1.877, 7.811], [5.165, 2.513, 8.849], [6.624, 6.793, 1.417], [0.665, 7.108, 9.634], [2.188, 7.611, 4.789], [0.783, 6.37, 6.936], [8.282, 0.076, 0.803], [2.383, 9.649, 3.007], [8.631, 4.345, 3.753], [6.717, 0.129, 5.41], [0.574, 10.327, 10.039], [1.039, 10.425, 5.345], [9.92, 1.791, 3.881], [1.816, 1.478, 1.713], [8.55, 8.523, 3.038], [4.297, 1.672, 2.946], [4.016, 0.017, 4.868], [10.105, 4.906, 9.133], [7.167, 7.948, 7.108], [1.801, 3.984, 7.858], [3.459, 4.549, 2.322], [8.119, 6.669, 9.102], [5.694, 6.851, 9.016], [3.073, 5.069, 5.423], [0.122, 9.635, 1.992], [2.561, 1.387, 8.7], [2.323, 2.204, 5.826], [10.408, 6.452, 4.196], [4.884, 10.492, 7.882], [1.461, 3.855, 3.442], [0.666, 2.865, 10.228]], "Ti": [[2.433, 7.349, 6.782], [5.568, 1.161, 4.322]], "Y": [[8.465, 6.292, 2.603], [2.184, 1.237, 3.866], [4.348, 8.645, 9.192], [9.646, 0.949, 5.852], [0.337, 8.733, 4.007], [8.438, 1.906, 2.017], [9.159, 0.51, 9.298], [4.505, 4.995, 9.495], [8.735, 3.706, 7.741], [2.886, 0.284, 6.81]]}}, "run_times": ["melt and quench on the learned potential PET-MAD-S 1.6 (with VASP's single points, to correct its pressure), 6 runs (102 atoms): 3,004 to 5,283 s each on 4 vCPUs (AMD EPYC, Intel Xeon).", "r²SCAN+rVV10 relaxation in VASP, 6 runs (102 atoms): 308 to 689 s each on 16 vCPUs (AMD EPYC, Intel Xeon).", "r²SCAN response to a field in VASP, 4 runs (102 atoms): 1,110 to 2,008 s each on 16 vCPUs (AMD EPYC, Intel Xeon).", "r²SCAN+rVV10 force constants in VASP, 4 runs (102 atoms): 494 to 1,177 s each on 16 vCPUs (AMD EPYC, Intel Xeon).", "r²SCAN+rVV10 elastic constants in VASP, 6 runs (102 atoms): 743 to 1,965 s each on 16 vCPUs (AMD EPYC).", "HSE06 levels in VASP, 4 runs (102 atoms): 159 to 418 s each on 16 vCPUs (AMD EPYC).", "r²SCAN optical spectrum in VASP, 4 runs (102 atoms): 395 to 678 s each on 16 vCPUs (AMD EPYC, Intel Xeon)."]}